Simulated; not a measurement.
{"formula": "Ba2Mn3As2O2", "space_group": "I4/mmm", "property": "magnetic ground state among collinear orders", "method": {"name": "r²SCAN", "program": "dft", "known_error": "On metals of V to Ni other than oxides and halides in our tests, it told rightly whether a magnet has a net moment or is an antiferromagnet in 82 of 96, made strong magnets' net moments 14% too large on average, and gave moments to 13 of 22 that have no magnetic order. Its competing phases and elements may have used one too. Put on one zero, their energies agreed within 0.13 meV per atom in nine of ten, but about one magnetic run in fifty ended in another state."}, "notes": ["The moments are spins alone, and a site's is that within a sphere whose radius is about 0.4 of its atom's shortest bond.", "A label such as Mn1 counts that element's sites, in the structure's order.", "r²SCAN can give a metal moments that are too large, or that the real one lacks, and can choose the wrong order.", "r²SCAN's large moments on Mn made several metals' volumes over 5% too large in our tests."], "caution": "Some of these results are doubtful; see the notes after them.", "values": {"magnetic_order": "antiferromagnetic", "kind_of_order_is_decided_in_this_method": true, "net_moment_μB_per_formula_unit": 0.0, "site_moments_μB": {"Mn1": [3.97, -3.97], "Mn2": [3.96, -3.96], "O": [0.07, -0.07]}, "list_of_orders": [{"order": "the ground state's order (spins opposed in all of the Mn2–Mn2 pairs at 3.00 Å, none of the Mn1–Mn1 pairs at 4.24 Å and half of the Mn1–Mn2 pairs at 5.45 Å)", "energy_meV_per_magnetic_atom": -277}, {"order": "spins opposed in half of the Mn2–Mn2 pairs at 3.00 Å, all of the Mn1–Mn1 pairs at 4.24 Å and half of the Mn1–Mn2 pairs at 5.45 Å", "energy_meV_per_magnetic_atom": -206}, {"order": "spins opposed in half of the Mn2–Mn2 pairs at 3.00 Å, half of the Mn1–Mn1 pairs at 4.24 Å and 3/4 of the Mn1–Mn2 pairs at 5.45 Å", "energy_meV_per_magnetic_atom": -179}, {"order": "parallel spins", "energy_meV_per_magnetic_atom": 0}]}, "structure": {"cell": {"a": 4.213, "c": 19.961}, "sites": [["Ba", "4e", 0, 0, 0.411], ["Mn", "2a", 0, 0, 0], ["Mn", "4d", 0, 0.5, 0.25], ["As", "4e", 0, 0, 0.1766], ["O", "4c", 0, 0.5, 0]], "relaxed_in": "r²SCAN", "starting_structure": "a calculated one from the Materials Project"}, "ground_state": {"method": "r²SCAN", "program": "dft", "energy_above_hull_meV_per_atom": 0}, "notes_on_the_results": {"notes": ["By their coarse meshes of k-points, the list's energies can be several meV off.", "Spins are opposed in all of the Mn2–Mn2 pairs at 2.98 Å and in none of the Mn1–Mn1 pairs at 4.21 Å. The spins form alternating (100) layers, 2.1 Å apart. The pairs that O bridges at over 140° are Mn–O–Mn at 4.21 Å (180°), all parallel.", "This is the lowest state found from seven collinear starts. The list's distances and energies, per Mn, are from rougher runs with fewer k-points, on the structure relaxed from parallel spins. With the two compared states relaxed and with the full k-points, this state lies 298 meV per Mn below parallel spins. The list leaves out further states, from −162 up.", "In its magnetic order, a distortion shifts atoms by up to 0.01 Å, which is averaged out in the structure that is given."]}}